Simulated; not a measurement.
{"formula": "Pd(SO4)2", "space_group": "C2/m", "property": "surface energy and band edges", "of": {"face": "(1 0 0)", "termination": "O, with S at 1.40 Å, O at 1.61 Å and 2 O at 2.17 Å beneath it as cut"}, "method": {"name": "r²SCAN+rVV10 on a slab, with HSE06 for the band edges that are marked so", "program": "dft", "known_error": "In our tests on ten faces, ionisation energies were on average 0.4 eV off in HSE06 and 0.8 in r²SCAN, and up to 1.1 and 1.7 too low (MgO), and seven faces' affinities 0.3 and 0.4 eV off on average, and up to 0.9 and 1.2; the surface energy is untested."}, "notes": ["Layers, chains or molecules can stay where the learned potential left them, with forces under the limit, so the outer atoms' moves are unsure.", "The cut isn't flat, but goes round some atoms.", "The cut breaks no bond between nearest neighbours.", "The slab is bare and stoichiometric. A learned potential (PET-OMat) chose its cut and starting positions, from which r²SCAN+rVV10 relaxed it, with its middle held. A reconstruction may have been missed.", "The remaining notes are on the crystal's structure and ground state.", "In our tests on compounds of Rh, Ir, Pd, Pt or Au with oxygen or a halogen, the gap in r²SCAN+rVV10 was typically 30 to 50% narrower than HSE06's, which may itself be too wide."], "caution": "The crystal's structure or ground state is in some doubt; see the notes after the results.", "values": {"surface_energy_J_per_m2": 0.16, "ionisation_energy_eV": 9.27, "electron_affinity_eV": 7.69, "ionisation_energy_hse06_eV": 10.4, "electron_affinity_hse06_eV": 7.58, "gap_at_face_eV": 1.58, "tensile_surface_stress_averaged_over_directions_N_per_m": 0.2, "outer_atoms_move_out_from_slab_middle_A": {"O": 0.04}}, "structure": {"cell": {"a": 9.518, "b": 6.59, "c": 4.55, "beta": 100.8}, "sites": [["Pd", "2a", 0, 0, 0], ["S", "4i", 0.1966, 0, 0.6576], ["O", "4i", 0.1748, 0, 0.321], ["O", "4i", 0.3467, 0, 0.7636], ["O", "8j", 0.115, 0.1754, 0.7654]], "relaxed_in": "r²SCAN+rVV10", "starting_structure": "a calculated one from the Alexandria database", "slab": {"atoms": 55, "thickness_A": 23.4, "surface_cell": {"a": 4.55, "b": 6.59, "gamma": 90.0}}}, "ground_state": {"method": "r²SCAN+rVV10", "program": "dft", "energy_above_hull_meV_per_atom": 0, "magnetic_order": "none"}, "notes_on_the_results": {"notes": ["The remaining notes are on the crystal's structure and ground state.", "The crystal's relaxation moved far from the starting structure.", "Learned potentials relaxed some other structures of this formula and put them higher, and DFT didn't calculate them, so one may still be lower."]}, "run_times": {"this_property": ["The learned potential PET-OMat, first guess at the structure, which DFT may not use (11 atoms): 11 s on 4 vCPUs (AMD EPYC).", "The learned potential PET-OMat, screening and relaxations of candidate slabs, 3 runs (at most 128 atoms): from 96 s (1 face) to 4.2 min (13 faces) on 16 vCPUs (AMD EPYC), summing to 7.5 min.", "r²SCAN+rVV10 relaxation in a fixed cell, 6 runs (cell with vacuum): from 13 s (33 atoms, 12 k-points, 6 steps) to 43 s (44 atoms, 8 k-points, 6 steps) on 16 vCPUs, summing to 2.1 min.", "r²SCAN+rVV10 single point, 7 runs (cell with vacuum): from 8 s (22 atoms, 20 k-points) to 23 s (55 atoms, 20 k-points) on 16 vCPUs (AMD EPYC), summing to 1.8 min.", "r²SCAN+rVV10 single point, 5 runs: from 12 s (11 atoms, 100 k-points) to 20 s (33 atoms, 6 k-points, cell with vacuum) on 4 vCPUs (AMD EPYC), summing to 71 s.", "r²SCAN+rVV10 single point with band energies, 3 runs (cell with vacuum): from 24 s (33 atoms, 20 k-points, bands at 38 k-points) to 36 s (66 atoms, 15 k-points, bands at 22 k-points) on 16 vCPUs (AMD EPYC), summing to 94 s.", "r²SCAN+rVV10 single point with band energies, 2 runs (11 atoms, bands at 1 k-point): 6 s (64 k-points) and 7 s (60 k-points) on 4 vCPUs (AMD EPYC).", "HSE06 single point with band energies (11 atoms, 64 k-points, bands at 3 k-points): 15 s on 16 vCPUs (AMD EPYC).", "HSE06 single point, 3 runs (cell with vacuum): from 21 s (22 atoms, 9 k-points) to 38 s (44 atoms, 6 k-points) on 16 vCPUs (AMD EPYC), summing to 84 s.", "Together these used 4.0 vCPU-hours.", "These runs were for 3 cuts of its faces together."]}}